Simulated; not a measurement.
{"formula": "Al2Te5", "space_group": "C2/m", "property": "point defect", "of": {"defect": "Br on Te's site", "site": ["Te", "4i", 0.4116, 0, 0.1242]}, "method": {"name": "r²SCAN+rVV10 supercell at one k-point, searched from several starting structures in PBEsol, corrected for its size, and set against HSE06's band edges", "program": "VASP 6.6.1, with our DFT code for the band edges and the permittivity, and pydefect 0.10.1 for the correction", "known_error": "Twenty donors' levels were 0.15 eV from measured ones on average, but the seven deeper than 0.1 eV were 0.4 off and the worst 1.4; formation energies were 0.5 eV off for Schottky and Frenkel pairs, nearly all in halides, and a like calculation of neutral oxygen vacancies was 0.8 eV off."}, "notes": ["Only the nearest neighbours are listed, so longer bonds may be left out.", "The remaining notes are on the crystal's structure and ground state.", "Without spin–orbit coupling, a narrow gap in r²SCAN+rVV10 of a compound of Sb, Te, Hg or Tl can be too wide as well as too narrow."], "caution": "Some of these results are doubtful; see the notes after them.", "structure": {"cell": {"a": 13.705, "b": 4.168, "c": 9.945, "beta": 126.79}, "sites": [["Al", "4i", 0.3726, 0, 0.5972], ["Te", "2a", 0, 0, 0], ["Te", "4i", 0.182, 0, 0.607], ["Te", "4i", 0.4116, 0, 0.1242]], "relaxed_in": "r²SCAN+rVV10", "starting_structure": "a calculated one from the Materials Project"}, "values": {"host_band_gap_eV": 1.43, "stable_charges": [1, -1], "further_charges_may_be_stable": true, "transition_levels": [{"charges": "+1/-1", "above_valence_band_eV": 1.03, "below_conduction_band_eV": 0.4}], "formation_energy_with_fermi_level_at_valence_band_top_eV": {"+1": -0.13, "-1": 1.94}, "formation_energy_with_fermi_level_in_mid_gap_eV": 0.59, "growth_for_these_energies": {"favours_the_defect": "most", "chemical_potentials_from_elements_at_0_K_eV": {"Br": -1.27, "Te": 0.0}, "in_equilibrium_with": ["elemental Te", "solid AlTeBr from Alexandria"]}}, "ground_state": {"method": "r²SCAN+rVV10", "program": "our DFT code", "energy_above_hull_meV_per_atom": 0, "magnetic_order": "none"}, "notes_on_the_results": {"notes": ["Charges from +1 to −1 were calculated, in a supercell of 49 atoms whose images lie 9.9 Å apart. There, at one mean-value k-point, away from Γ, VASP relaxed eleven defect structures with PBEsol, and then, with r²SCAN+rVV10, the best at each charge that the defect held. A relaxation stops, often at its first step in the second functional, once it is predicted to gain under 4 meV more in the first or 8 meV in the second, and that gain is counted. One that runs out of steps may have up to 50 meV left. The size correction (after Kumagai and Oba) uses a static permittivity of 8 to 55 by axis. Of three sites it is on the one that is lowest at a charge of +1, by 0.52 and 1.72 eV in PBEsol. Its other charges were started only there, and on another site its levels may differ.", "Aligned by the mean electrostatic potential, HSE06's valence-band top lies 0.19 eV below r²SCAN+rVV10's, and its conduction-band bottom 0.07 eV above r²SCAN+rVV10's, whose gap is 1.16 eV with the supercell's settings. These values leave out spin–orbit coupling, which narrows the ground state's gap by 0.03 eV. Unless it is said below, a deep level stays put while those edges move, so its depth changes by that edge's shift.", "The level (+1/−1) takes more than one electron at once, but there the charge 0 lies 0.04 eV higher with its electron self-trapped (and its self-interaction taken out), so near that a negative U isn't shown.", "At a charge of +1, it has 1 Al at 2.32 Å, where Te had 1 Al at 2.57 Å and 2 Te at 3.02 Å (of which 2 Te are now 3.35 Å away), and lies 0.4 Å off the site. At a charge of −1, it has 1 Al at 2.40 Å, where Te had 1 Al at 2.57 Å and 2 Te at 3.02 Å (of which 2 Te are now 3.51 to 3.60 Å away), and lies 0.8 Å off the site, and one Al atom has moved 0.8 Å towards the defect's site.", "The following capture's numbers are only for information, and aren't settled, since one of its two states is never stable. At a charge of 0 the defect can capture a hole from the valence-band top, which frees 1.07 eV. The atoms then move, by 6.1 amu^½ Å in mass-weighted distance, and give 0.59 eV to phonons, so the emission peaks at 0.48 eV. Of that relaxation, 0.08 eV is the correction for the cell's size, mostly for the ions' polarisation beyond it. The motion and its forces are only those within the cell. By the forces that set off that motion, the phonons' mean energy is 14 meV, and so the Huang–Rhys factor is 43. That makes the band 0.21 eV wide at half its height in the cold, and 0.42 eV at 300 K. The two states' parabolas cross 0.10 eV up, which is the classical barrier to capture without light. Any error in HSE06's gap passes into these energies. This capture is at the level (+1/0), 1.07 eV above the valence-band top and 0.35 eV below the conduction-band bottom. That isn't among the levels above, since the state at a charge of 0 misses being stable by 0.04 eV where it comes nearest. In that state the electron traps itself. It is shared by two Te that were already bonded, and hold 41% and 32% of its orbital. Their bond lengthens from 2.78 to 3.20 Å. Another bond of 3.15 Å, between two Te, shortens by 0.18 Å.", "With the Fermi level at the valence-band top, the formation energy is 0.94 eV at a charge of 0. By these runs that charge is never stable.", "Br₂ is taken as no richer than at 1000 K and 1 bar, and all else is at 0 K. With the Fermi level less than 0.13 eV above the valence-band top its energy is below zero, so it would form until it had pushed the Fermi level back."]}, "run_times": {"this_property": ["Our DFT code, r²SCAN single point, 2 runs (7 atoms): 9 s (48 k-points) and 14 s (180 k-points) on 4 vCPUs (AMD EPYC).", "Our DFT code, r²SCAN single point with band energies, 4 runs (7 atoms): from 9 s (48 k-points, bands at 10 k-points) to 16 s (48 k-points, bands at 61 k-points) on 4 vCPUs (AMD EPYC), summing to 54 s.", "Our DFT code, HSE06 single point with band energies (7 atoms, 81 k-points, bands at 8 k-points): 2.5 min on 16 vCPUs (AMD EPYC).", "Our DFT code, r²SCAN DFPT Γ-point phonons, permittivity and Born charges with their ground state (7 atoms, 81 k-points, 192-point k-mesh for the density and further k-points of its own for the field's response): 77 s on 16 vCPUs (AMD EPYC).", "pydefect, finite-size charge corrections, 13 runs: 2 to 4 s each on 4 vCPUs, summing to 40 s.", "Its runs, timed or not, include those on the perfect crystal, and any on an element, but not those behind its hull of competing phases."]}}